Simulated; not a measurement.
{"formula": "BaBi2Al2O7", "space_group": "R32", "property": "elastic stiffness", "method": {"name": "r²SCAN, from the stresses under strains of about 1% with the atoms relaxed, at 0 K", "program": "dft", "known_error": "In our tests of r²SCAN on semiconductors and insulators without moments, the bulk modulus was typically 6% from the measured one (167 crystals), and the shear modulus 4%, mostly too high (57)."}, "notes": ["The constants are the independent ones, in Voigt's notation, with x along a and y in the plane of a and b.", "The first three moduli are a polycrystal's, as Hill's means of Reuss's and Voigt's bounds, and they give the sound speeds and the Debye temperature. The hydrostatic bulk modulus is a single crystal's, in the limit of zero pressure. The minimum conductivity is Cahill's estimate of what vibrations alone would carry in the same solid fully disordered, at high temperature, and isn't the crystal's.", "An elastically stable crystal can still have unstable vibrations.", "The values leave out spin–orbit coupling.", "The remaining notes are on the crystal's structure and ground state.", "With spin–orbit coupling a gap in r²SCAN is usually too narrow, so it needn't be nearer the real one than the gap without."], "structure": {"cell": {"a": 5.523, "c": 24.166}, "sites": [["Ba", "3a", 0, 0, 0], ["Bi", "6c", 0, 0, 0.2168], ["Al", "6c", 0, 0, 0.4281], ["O", "3b", 0, 0, 0.5], ["O", "18f", 0.0088, 0.3967, 0.0703]], "relaxed_in": "r²SCAN", "starting_structure": "a calculated one from the Open Quantum Materials Database"}, "values": {"bulk_modulus_GPa": 56.9, "shear_modulus_GPa": 20.9, "young_modulus_GPa": 55.9, "poisson_ratio": 0.34, "elastically_stable": true, "elastic_constants_GPa": {"C11": 105, "C12": 58.2, "C13": 29.0, "C33": 82.6, "C44": 14.9, "C14": 3.5}, "density_g_per_cm3": 5.63, "hydrostatic_bulk_modulus_GPa": 55.6, "bulk_modulus_bounds_GPa": [55.6, 58.3], "shear_modulus_bounds_GPa": [19.4, 22.4], "universal_anisotropy_index": 0.81, "bulk_over_shear_modulus": 2.72, "young_moduli_along_x_y_z_GPa": [68.5, 68.5, 72.3], "linear_compressibilities_along_x_y_z_per_TPa": [4.55, 4.55, 8.91], "longitudinal_sound_speed_km_per_s": 3.88, "transverse_sound_speed_km_per_s": 1.93, "mean_sound_speed_km_per_s": 2.16, "debye_temperature_K": 247, "minimum_lattice_thermal_conductivity_W_per_m_K": 0.63}, "ground_state": {"method": "r²SCAN", "program": "dft", "energy_above_hull_meV_per_atom": 45, "magnetic_order": "none"}, "notes_on_the_results": {"notes": ["The remaining notes are on the crystal's structure and ground state.", "Without spin–orbit coupling, a wide gap in r²SCAN of an oxide of Bi is typically within about 10% of the measured edge of absorption."]}, "run_times": {"this_property": ["r²SCAN relaxation in a fixed cell for the elastic constants, 4 runs (12 atoms, 108 k-points): from 16 s (6 steps) to 21 s (7 steps) on 16 vCPUs (AMD EPYC), summing to 72 s.", "r²SCAN relaxation in a fixed cell for the elastic constants (12 atoms, 108 k-points, 5 steps): 25 s on 4 vCPUs (AMD EPYC).", "Together these used 21 vCPU-minutes."]}}